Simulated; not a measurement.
{"material": "amorphous SiO₂/largely crystalline HfO₂ with an oxide layer of 75% Po and 25% La", "family": "dipole layers between amorphous silica and largely crystalline hafnia", "design": {"dopant": "La", "codopant": "Po", "share": 75}, "added_cations_1e14_per_cm2": {"La": 1.81, "Po": 5.44}, "method": "Learned potentials made this structure. NEP89 quenched the two films, and PET-MAD relaxed them, and then, with every mass set to 25 u, melted the middle of the stack at 5000 K, held it at 3200 K for 4.5 ps, cooled it to 1400 K in 9 ps and then to 100 K, and relaxed it. r²SCAN at 500 eV (PAW, Γ point, dipole correction) then relaxed it for up to 12 steps, towards 0.12 eV/Å. Atoms tagged 0 stayed where the potentials put them, and those tagged 2 moved as one body. The undoped stacks' and crystalline oxides' values were calculated beforehand in the DFT code, with the same PAW files. A threshold shift is the vacuum step of a blank, which is the same stack with a layer of HfO₂, less this stack's.", "check_against_measurements": "This method missed its check: for six elements, differences between mean shifts were 0.32 V off, where 0.25 was allowed and predicting no change gives 0.44. That supports a large change's direction, and not its size. The other quantities are unchecked. No measured shift was compared for Po.", "limits": "There is no silicon channel, gate metal or fixed charge, and the layer was put at the interface by hand. The potentials have no explicit long-range electrostatics. PET-MAD's energies favour large dipoles more than r²SCAN's do, so it probably exaggerates differences between layers. The slab's free faces can set its gap. The melt's height is fixed by an assumed volume for each oxide, which the added thickness mostly repeats.", "note": "This is one small glass. Its step scatters from glass to glass by 0.6 to 1.2 V, depending on the layer, so only the mean of many is a prediction. A state's shares are as the DFT code divides it among the atoms, and another division would give other shares.", "zero_of_the_shifts": "The blank only adds HfO₂ to HfO₂, which should shift nothing, yet its vacuum step lies 0.26 ± 0.05 V from that of the stack with no layer, for an unknown cause. So the zero of these shifts is unsure by about that much, and those from the blank were mostly more negative than the measured ones.", "threshold_shift_of_all_cells_V": {"mean": -0.697, "standard_error": 0.066, "cells": 127, "mean_from_the_stack_with_no_layer": -0.438}, "r2SCAN": {"vacuum_step_hafnia_less_silica_eV": -1.089, "slab_gap_eV": 3.411, "highest_filled_state_shares": {"O": 0.97, "Si": 0.01, "Hf": 0.02, "La": 0.0, "Po": 0.01}, "lowest_empty_state_shares": {"O": 0.49, "Si": 0.02, "Hf": 0.03, "La": 0.0, "Po": 0.46}, "threshold_shift_V": -0.412, "largest_force_left_eV_per_angstrom": 1.277, "dopants": {"La": {"effective_coordination_number": 7.29, "oxygen_bond_angstrom": 2.583, "share_of_its_oxygens_on_Si": 0.29, "share_of_its_oxygens_on_Hf": 0.64}, "Po": {"effective_coordination_number": 3.65, "oxygen_bond_angstrom": 2.075, "share_of_its_oxygens_on_Si": 0.38, "share_of_its_oxygens_on_Hf": 0.48}}, "Si_O_Si_bridges": 43, "oxygens_on_one_Si": 10, "O_O_bonds": 0}, "structure_from_the_learned_potentials": {"cell_angstrom": [10.5, 10.5, 30.0], "elements": "O Si O O O O Si O O O Si O O O Si O O Si O Si O Si O O O Si O Si Si O Si Si O O O O Si O O O O O Si O O O O O Si Si Si Si O O O O O O O O Si O O Si Si Si O O Si O Si O O Hf O Hf Hf Hf Hf O Hf O Hf Hf O O Hf O Hf O Hf O Hf O O Hf O O O Hf O Hf O O O O O O O O O O Hf O O O O O O O O O O O Hf Hf Hf O Hf O O Hf O O O O Hf O Hf O Hf O O O La O O La Po Po O O O O O O O Po O Po O O O Po O Po O", "tags": "01010000100110100100010101110100001000111101111011010101101111101001001111221122122112121211222211111221222112212122211112221221111212111222212111111111111111111111111", "positions_angstrom": [[2.121, 7.28, 5.486], [6.883, 9.138, 10.054], [10.264, 1.556, 8.221], [5.988, 9.886, 19.01], [2.691, 8.242, 7.975], [8.355, 8.876, 7.04], [4.831, 10.38, 6.37], [0.05, 10.174, 6.26], [6.17, 1.255, 14.786], [6.27, 8.581, 8.608], [0.687, 0.964, 6.997], [3.674, 9.086, 11.428], [1.367, 2.2, 10.056], [10.127, 7.461, 5.857], [3.013, 7.624, 11.257], [0.096, 8.623, 8.273], [5.405, 4.219, 6.636], [4.568, 5.165, 10.31], [1.073, 3.748, 7.826], [0.381, 2.865, 8.98], [3.674, 9.359, 5.791], [9.586, 4.585, 11.008], [3.021, 3.514, 5.963], [2.554, 6.64, 15.742], [0.8, 4.905, 5.502], [6.853, 4.25, 12.166], [6.952, 5.795, 12.696], [5.801, 8.376, 16.917], [0.868, 6.426, 6.07], [3.156, 4.385, 10.762], [1.425, 3.586, 6.25], [3.498, 0.993, 8.592], [4.831, 1.484, 5.895], [4.603, 10.494, 7.962], [5.8, 10.187, 10.554], [6.742, 6.724, 6.878], [9.913, 8.779, 6.81], [4.023, 2.496, 8.194], [3.509, 0.855, 10.184], [2.696, 4.642, 13.428], [9.823, 1.494, 11.358], [8.827, 4.148, 15.272], [6.857, 8.356, 7.122], [4.266, 6.659, 10.881], [9.816, 1.507, 15.032], [9.751, 3.829, 9.601], [5.774, 4.298, 10.968], [1.055, 6.288, 7.688], [2.081, 4.109, 12.034], [7.961, 6.824, 11.877], [1.317, 7.613, 8.578], [8.661, 0.406, 11.66], [0.813, 2.128, 5.847], [2.354, 7.297, 12.684], [2.126, 0.716, 7.74], [4.743, 0.919, 12.552], [1.369, 10.466, 11.935], [6.137, 9.443, 6.126], [1.723, 2.554, 12.427], [1.745, 7.486, 10.155], [4.388, 10.5, 11.228], [0.571, 4.723, 11.677], [7.469, 7.442, 20.527], [5.452, 5.758, 7.249], [6.122, 1.568, 13.211], [3.242, 7.932, 6.458], [4.287, 6.706, 6.642], [8.942, 7.346, 13.022], [4.372, 2.923, 6.651], [5.309, 5.519, 8.856], [0.97, 1.446, 11.485], [8.915, 6.058, 10.777], [6.022, 4.602, 18.674], [7.617, 6.065, 18.984], [2.38, 3.527, 22.493], [4.131, 4.942, 22.979], [0.469, 6.113, 18.936], [9.416, 3.568, 20.43], [4.13, 10.189, 22.992], [5.885, 6.054, 22.699], [5.718, 8.463, 20.39], [9.379, 3.524, 22.497], [0.63, 4.939, 22.979], [2.367, 8.533, 20.311], [4.126, 4.307, 20.778], [2.38, 0.802, 22.696], [9.339, 8.669, 20.38], [4.129, 8.815, 24.464], [0.839, 0.743, 19.188], [7.626, 3.566, 24.452], [1.179, 8.195, 16.336], [7.611, 4.79, 20.825], [9.381, 2.273, 24.081], [2.38, 8.776, 22.509], [4.127, 3.57, 24.45], [0.632, 10.187, 22.992], [7.793, 1.139, 17.222], [5.125, 7.278, 15.958], [0.701, 9.946, 20.878], [2.268, 3.542, 20.314], [9.19, 9.938, 12.85], [7.632, 4.939, 22.982], [0.63, 6.374, 24.51], [4.014, 7.356, 20.175], [4.131, 1.13, 24.509], [5.878, 3.529, 22.495], [5.878, 8.777, 22.509], [4.109, 9.911, 20.818], [7.884, 2.316, 20.239], [0.631, 1.129, 24.511], [0.633, 3.568, 24.45], [9.248, 7.337, 18.823], [2.381, 7.52, 24.088], [7.488, 5.706, 16.945], [7.636, 6.373, 24.513], [9.38, 0.796, 22.701], [5.883, 0.802, 22.699], [9.32, 4.754, 18.833], [4.31, 1.648, 17.048], [7.651, 9.953, 20.92], [0.457, 2.284, 20.426], [9.382, 6.052, 22.695], [9.379, 8.773, 22.508], [4.13, 6.375, 24.508], [5.972, 3.511, 20.339], [7.629, 10.187, 22.994], [5.881, 2.277, 24.08], [2.772, 1.826, 19.481], [4.212, 0.463, 18.747], [9.422, 10.336, 19.146], [4.617, 4.648, 15.728], [2.381, 2.278, 24.078], [2.271, 2.024, 15.253], [2.379, 6.054, 22.694], [0.426, 8.307, 14.479], [5.937, 7.469, 18.359], [7.534, 0.657, 19.205], [7.631, 1.128, 24.514], [9.382, 7.52, 24.088], [0.631, 8.815, 24.464], [5.882, 7.522, 24.09], [2.37, 9.932, 18.827], [7.626, 8.814, 24.466], [0.603, 4.816, 20.84], [3.96, 5.986, 17.849], [5.606, 1.816, 19.414], [7.357, 1.129, 12.284], [6.439, 3.301, 16.203], [0.226, 8.545, 12.538], [3.902, 6.103, 14.368], [6.211, 3.238, 13.271], [2.197, 9.844, 16.101], [1.895, 7.452, 18.245], [0.368, 1.927, 17.659], [8.382, 3.821, 11.83], [0.623, 7.443, 20.504], [7.052, 7.866, 11.048], [8.605, 10.352, 15.767], [4.69, 9.606, 17.01], [8.867, 6.137, 15.554], [10.044, 9.358, 16.771], [8.263, 10.03, 10.3], [2.066, 4.729, 18.706], [0.517, 2.825, 15.864], [0.043, 6.3, 16.742], [3.686, 0.521, 15.456], [7.29, 8.788, 16.484]]}, "structure_after_r2SCAN": {"cell_angstrom": [10.5, 10.5, 30.0], "elements": "O Si O O O O Si O O O Si O O O Si O O Si O Si O Si O O O Si O Si Si O Si Si O O O O Si O O O O O Si O O O O O Si Si Si Si O O O O O O O O Si O O Si Si Si O O Si O Si O O Hf O Hf Hf Hf Hf O Hf O Hf Hf O O Hf O Hf O Hf O Hf O O Hf O O O Hf O Hf O O O O O O O O O O Hf O O O O O O O O O O O Hf Hf Hf O Hf O O Hf O O O O Hf O Hf O Hf O O O La O O La Po Po O O O O O O O Po O Po O O O Po O Po O", "tags": "01010000100110100100010101110100001000111101111011010101101111101001001111221122122112121211222211111221222112212122211112221221111212111222212111111111111111111111111", "positions_angstrom": [[2.121, 7.28, 5.486], [6.839, 9.178, 10.014], [10.264, 1.556, 8.221], [5.835, 10.006, 18.774], [2.691, 8.242, 7.975], [8.355, 8.876, 7.04], [4.831, 10.38, 6.37], [0.05, 10.174, 6.26], [6.381, 1.209, 14.631], [6.27, 8.581, 8.608], [0.687, 0.964, 6.997], [3.648, 9.14, 11.517], [1.385, 2.26, 10.07], [10.127, 7.461, 5.857], [2.94, 7.692, 11.299], [0.096, 8.623, 8.273], [5.405, 4.219, 6.636], [4.493, 5.215, 10.292], [1.073, 3.748, 7.826], [0.381, 2.865, 8.98], [3.674, 9.359, 5.791], [9.478, 4.664, 10.862], [3.021, 3.514, 5.963], [2.56, 6.639, 15.695], [0.8, 4.905, 5.502], [6.818, 4.32, 12.123], [6.938, 5.866, 12.628], [5.851, 8.399, 16.652], [0.868, 6.426, 6.07], [3.052, 4.455, 10.708], [1.425, 3.586, 6.25], [3.498, 0.993, 8.592], [4.831, 1.484, 5.895], [4.603, 10.494, 7.962], [5.744, 10.209, 10.518], [6.742, 6.724, 6.878], [9.913, 8.779, 6.81], [4.023, 2.496, 8.194], [3.469, 0.856, 10.179], [2.526, 4.772, 13.35], [9.766, 1.486, 11.206], [8.953, 4.026, 15.273], [6.857, 8.356, 7.122], [4.176, 6.704, 10.889], [9.984, 1.382, 14.572], [9.694, 3.796, 9.538], [5.671, 4.34, 10.991], [1.055, 6.288, 7.688], [1.916, 4.273, 11.952], [7.917, 6.848, 11.706], [1.317, 7.613, 8.578], [8.589, 0.437, 11.509], [0.813, 2.128, 5.847], [2.263, 7.406, 12.723], [2.126, 0.716, 7.74], [4.767, 1.0, 12.51], [1.335, 10.607, 12.004], [6.137, 9.443, 6.126], [1.361, 2.782, 12.436], [1.698, 7.566, 10.175], [4.367, 10.539, 11.225], [0.455, 4.963, 11.507], [7.348, 7.548, 20.262], [5.452, 5.758, 7.249], [6.196, 1.64, 13.103], [3.242, 7.932, 6.458], [4.287, 6.706, 6.642], [9.077, 7.262, 12.703], [4.372, 2.923, 6.651], [5.309, 5.519, 8.856], [0.878, 1.536, 11.482], [8.668, 6.035, 10.49], [5.933, 4.684, 18.365], [7.509, 6.176, 18.714], [2.201, 3.63, 22.194], [3.952, 5.044, 22.68], [0.331, 6.16, 18.752], [9.246, 3.617, 20.131], [3.951, 10.291, 22.694], [5.706, 6.156, 22.4], [5.588, 8.566, 20.13], [9.2, 3.626, 22.198], [0.451, 5.041, 22.68], [2.2, 8.667, 20.006], [3.941, 4.367, 20.423], [2.201, 0.904, 22.398], [9.203, 8.775, 20.107], [3.95, 8.917, 24.166], [0.633, 0.732, 18.559], [7.448, 3.669, 24.153], [1.235, 8.273, 16.268], [7.429, 4.904, 20.523], [9.202, 2.375, 23.782], [2.201, 8.878, 22.21], [3.948, 3.672, 24.151], [0.452, 10.29, 22.694], [7.878, 1.363, 17.051], [5.268, 7.378, 15.537], [0.603, 10.068, 20.49], [2.074, 3.527, 20.004], [8.987, 9.942, 12.719], [7.453, 5.042, 22.684], [0.451, 6.476, 24.211], [3.893, 7.474, 19.915], [3.952, 1.233, 24.21], [5.699, 3.632, 22.196], [5.699, 8.879, 22.21], [3.909, 10.018, 20.494], [7.649, 2.407, 20.1], [0.452, 1.232, 24.212], [0.454, 3.67, 24.151], [9.141, 7.452, 18.553], [2.202, 7.623, 23.79], [7.461, 5.81, 16.642], [7.457, 6.476, 24.214], [9.201, 0.899, 22.403], [5.704, 0.904, 22.4], [9.166, 4.845, 18.57], [4.252, 1.581, 16.673], [7.46, 10.045, 20.653], [0.215, 2.346, 19.812], [9.203, 6.154, 22.396], [9.2, 8.875, 22.209], [3.952, 6.477, 24.21], [5.808, 3.612, 20.052], [7.45, 10.289, 22.696], [5.702, 2.38, 23.781], [2.618, 1.837, 19.165], [4.061, 0.547, 18.416], [9.198, 10.478, 18.945], [4.543, 4.678, 15.648], [2.202, 2.38, 23.78], [2.419, 1.642, 14.67], [2.2, 6.156, 22.395], [-0.069, 8.349, 14.615], [5.876, 7.516, 18.095], [7.337, 0.786, 19.003], [7.452, 1.23, 24.216], [9.203, 7.622, 23.79], [0.452, 8.917, 24.166], [5.703, 7.625, 23.791], [2.235, 9.965, 18.337], [7.447, 8.916, 24.167], [0.424, 4.854, 20.564], [3.845, 6.037, 17.779], [5.476, 1.986, 18.964], [7.31, 1.294, 12.006], [6.381, 3.314, 16.144], [0.172, 8.686, 12.66], [3.92, 6.135, 14.316], [6.208, 3.305, 13.247], [2.462, 9.444, 15.29], [1.821, 7.496, 18.149], [0.6, 2.076, 17.083], [8.351, 3.895, 11.788], [0.462, 7.528, 20.3], [6.964, 7.955, 11.063], [8.83, 10.491, 15.76], [4.657, 9.547, 16.772], [8.933, 6.004, 15.338], [10.517, 9.916, 16.94], [8.218, 10.056, 10.155], [1.926, 4.786, 18.464], [0.81, 2.715, 15.187], [0.01, 6.406, 16.577], [3.903, 0.294, 15.074], [7.357, 8.942, 16.381]]}, "run_times": ["melt and quench of 2 cells with the learned potential PET-MAD, 64 runs (167 atoms): 2,121 to 5,614 s each on 4 vCPUs (AMD EPYC, Intel Xeon).", "r²SCAN relaxation, 128 runs (167 atoms): 525 to 2,650 s each on 16 vCPUs (AMD EPYC, Intel Xeon).", "HSE06 single point, 4 runs (167 atoms): 605 to 1,013 s each on 16 vCPUs (AMD EPYC)."]}